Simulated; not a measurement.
{"formula": "K4Y3UTe8", "space_group": "R-3m", "property": "refractive index and optical absorption", "method": {"name": "r²SCAN+rVV10 by independent particles, moved to HSE06's gap, without excitons, local fields, phonons or spin–orbit coupling", "program": "dft", "known_error": "In our test on PbTe, whose gap spin–orbit coupling nearly closes, this method falsely made it a solar cell of 28% efficiency."}, "notes": ["Spin–orbit coupling, which is left out, splits a partly filled f shell, and may change the gap and this spectrum markedly.", "The onsets share the error of HSE06's gap. We have no test on such magnets, and in our tests on four magnetic dioxides of actinides HSE06 missed the measured gap by 0.3 eV on average.", "The remaining notes are on the crystal's structure and ground state.", "A partly filled 5f shell has several states in r²SCAN, and a calculation can end in one that is up to 0.1 eV per atom above the lowest, with another gap and another ranking of the magnetic orders.", "The ground state's moments on uranium are the spins alone, without the orbital moments that spin–orbit coupling brings. The real moments on uranium, and their order, may be quite different, or they may vanish.", "The ground state's two gaps alone don't show whether spin–orbit coupling has inverted the bands.", "With spin–orbit coupling a gap in r²SCAN+rVV10 is usually too narrow, unless the bands are inverted, so it needn't be nearer the real one than the gap without.", "r²SCAN+rVV10 can choose the wrong magnetic order, or give one to a crystal that really has none."], "caution": "Some of these results are doubtful; see the notes after them.", "values": {"refractive_index_at_long_wavelengths": 2.44, "electronic_permittivity": 5.96, "refractive_index_at_589_nm": 2.41, "refractive_index_at_589_nm_by_polarisation": {"across c": 2.43, "along c": 2.37}, "birefringence_at_long_wavelengths": 0.205, "birefringence_at_589_nm": 0.065, "abbe_number": null, "onset_of_direct_absorption_at_1_per_μm_eV": 1.34, "onset_above_band_gap_eV": 0.02, "onset_of_direct_absorption_at_10_per_μm_eV": 3.52, "direct_absorption_at_589_nm_per_μm": 2.3, "efficiency_of_an_ideal_solar_cell_0.5_μm_thick_by_direct_absorption_percent": 28.6}, "structure": {"cell": {"a": 8.997, "c": 24.31}, "sites": [["K", "3a", 0, 0, 0], ["K", "9e", 0.5, 0, 0], ["Y", "9d", 0.5, 0, 0.5], ["U", "3b", 0, 0, 0.5], ["Te", "6c", 0, 0, 0.237], ["Te", "18h", 0.1635, 0.8365, 0.0953]], "relaxed_in": "r²SCAN+rVV10", "starting_structure": "a calculated one from the Alexandria database"}, "ground_state": {"method": "r²SCAN+rVV10", "program": "dft", "energy_above_hull_meV_per_atom": 2, "magnetic_order": "ferromagnetic", "kind_of_order_is_decided_in_this_method": false}, "notes_on_the_results": {"notes": ["Spin–orbit coupling takes much of r²SCAN+rVV10's gap, so this spectrum, which lacks it, may be far from the real one.", "Every transition is moved up by 0.93 eV, which makes the least direct gap 1.32 eV, as in HSE06. That is also its band gap. The calculated cell is nearly 4 copies of a smaller one, whose bands it folds together, so the least direct gap here may be an indirect gap of that smaller cell.", "The transition across r²SCAN+rVV10's least direct gap, at Γ in this cell's folded zone, is weak: its Kane energy 2|p|²/m is 0.35 eV, as a mean over polarisations (0.52 across c and 0.00 along c). That is summed over the 3 transitions within about 0.03 eV of the lowest. The first transition at that point whose mean Kane energy is 1 eV or more lies 2.03 eV higher.", "Some polarisation reaches 1 per μm at 1.33 eV, and at 1.43 eV all of them do, a spread of 0.09 eV. By axis, it is first reached at 1.33 eV across c and 1.43 eV along c.", "Up to 8 eV, the mean ε₂, smoothed by 0.1 eV, has peaks of 1.4 at 1.6 eV, 10 at 3.8 eV, 8.4 at 5.9 eV and 7.9 at 6.9 eV.", "Light of 589 nm lies above the direct gap, so the index there is the real part of a complex one, which we haven't tested and which can change fast with the wavelength. The mean index rises by 0.1832 from 656 to 486 nm, for an Abbe number of 7.7, which doesn't count, since the crystal absorbs at or near those wavelengths.", "Sunlight (AM1.5G) offers 35.3 mA/cm² above the band gap of 1.32 eV, of which a film 500 nm thick on a mirror, with no reflection at its front, absorbs 30.3. With only the radiative loss of a perfect absorber with that gap, a film's efficiency would be 28.6%. That is as uncertain as the absorption near the edge.", "The shift exceeds the gap that it corrects, so the strength of the absorption near the edge is uncertain. Where that absorption is strong, the index is uncertain too, even at long wavelengths. In a magnet one shift for all transitions is crude, and those within an ion's own shell, which colour many such crystals, are missing. With uranium, spin–orbit coupling could lower the edge by anything from almost nothing to about 1.2 eV, and no value from this spectrum is corrected for that. If p, d or f levels of uranium and Te form a band edge, spin–orbit coupling mixes them, which can brighten a weak or forbidden transition, though not one that parity forbids, and can shrink the spread between polarisations. r²SCAN+rVV10 misplaces the f levels of uranium, so the transitions from or to them are unreliable.", "The remaining notes are on the crystal's structure and ground state.", "The magnetic order is undecided, since the lowest states are too close to rank with confidence. The spins lie 9.0 Å or more apart and hardly couple, so they would be paramagnetic at all but the lowest temperatures.", "In r²SCAN+rVV10, a gap as narrow as this crystal's is often half the real one, or less."]}, "run_times": {"this_property": ["HSE06 single point with band energies (16 atoms, 16 k-points, bands at 2 k-points, spin-polarised): 2.9 min on 16 vCPUs (AMD EPYC).", "HSE06 single point with band energies (16 atoms, 16 k-points, bands at 2 k-points, spin-polarised): 2.7 min on 32 vCPUs (Intel Xeon).", "PBEsol+U single point, 3 runs (16 atoms, 9 k-points, spin-polarised): 25 s to 3.5 min each on 4 vCPUs (Intel Xeon), summing to 4.7 min.", "PBEsol+U search for the lowest filling of the orbitals (16 atoms, 9 k-points, spin-polarised, light settings): 74 s on 4 vCPUs (Intel Xeon).", "r²SCAN+rVV10 single point with independent-particle optics, 2 runs (16 atoms, 98 k-points, spin-polarised): 7.2 min (1 k-point for the optics, 49 empty bands) and 23 min (124 empty bands, k·p interpolation between the k-points) on 16 vCPUs (Intel Xeon).", "Together these used 11 vCPU-hours."]}}